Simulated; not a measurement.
{"formula": "MgZnSeS", "space_group": "P3m1", "property": "electronic permittivity and Born charges", "method": {"name": "HSE06 perturbation theory, with the ions held, on the structure from r²SCAN", "program": "dft", "known_error": "In our tests of HSE06 on 19 crystals without moments, the electronic permittivity was typically 2% from the measured one, and at worst 35% too low."}, "notes": ["The indices and the reflectance, at normal incidence, hold well below the gap and above the vibrations, and the polarisability is by Clausius and Mossotti's relation. A single permittivity is a mean over directions, and the single index and the reflectance follow from the mean electronic permittivity. The principal indices are listed lowest first, and the birefringence is their spread.", "Tensors have x along a and y in the plane of a and b, and a Born tensor is that of the atom at its site's listed position, with a row for each direction of the field.", "The structure's stability wasn't tested in HSE06.", "The remaining notes are on the crystal's structure and ground state.", "The gap in r²SCAN is typically 20 to 30% too narrow, by our tests."], "values": {"electronic_permittivity": 4.77, "refractive_index": 2.18, "principal_refractive_indices": [2.159, 2.195, 2.195], "birefringence": 0.036, "reflectance_below_the_gap": 0.138, "electronic_polarisability_Å3_per_formula_unit": 12.1, "electronic_permittivity_tensor": [[4.82, 0, 0], [0, 4.82, 0], [0, 0, 4.66]], "born_charges_e": [{"site": "Mg", "mean": 1.97, "tensor": [[1.83, 0, 0], [0, 1.83, 0], [0, 0, 2.24]]}, {"site": "Zn", "mean": 1.99, "tensor": [[2.09, 0, 0], [0, 2.09, 0], [0, 0, 1.79]]}, {"site": "Se", "mean": -1.99, "tensor": [[-2.08, 0, 0], [0, -2.08, 0], [0, 0, -1.79]]}, {"site": "S", "mean": -1.98, "tensor": [[-1.85, 0, 0], [0, -1.85, 0], [0, 0, -2.25]]}]}, "structure": {"cell": {"a": 4.017, "c": 6.525}, "sites": [["Mg", "1a", 0, 0, 0], ["Zn", "1b", "1/3", "2/3", 0.4746], ["Se", "1a", 0, 0, 0.6025], ["S", "1b", "1/3", "2/3", 0.116]], "relaxed_in": "r²SCAN", "starting_structure": "a calculated one, made by putting other elements into a structure from the Materials Project or the Crystallography Open Database and relaxing it with the learned potential PET-OMat"}, "ground_state": {"method": "r²SCAN", "program": "dft", "energy_above_hull_meV_per_atom": 24, "magnetic_order": "none"}, "run_times": {"this_property": ["HSE06 single point (4 atoms, 75 k-points): 8 s on 16 vCPUs (AMD EPYC).", "HSE06 DFPT permittivity and Born charges with their ground state (4 atoms, 75 k-points, 600-point k-mesh for the field's response in a reduced basis, 864-point k-mesh for the sum of the electric susceptibility, 18-point k-mesh for the exact exchange in that response): 5.2 min on 16 vCPUs (AMD EPYC).", "Together these used 85 vCPU-minutes."]}}